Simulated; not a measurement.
{"fragment": "CH3CHCHCCH", "formula": "C5H6", "face": "IrAl(110)", "about": "Part of a network of reactions for the thermal atomic layer deposition of IrAl on itself. The slab was cut from the crystal at rev-vdW-DF2's lattice (a = 3.006 Å), and is 6.5 Å thick, with its lowest 50% of atoms held and Al and Ir outermost. In rev-vdW-DF2 it had the lowest surface energy, by only 1 to 3%, of 8 endings of 5 low-index faces that aren't polar, each in its smallest cell, at chemical potentials midway between those of the film's equilibria with its two neighbouring solids. In rev-vdW-DF2's tests of this slab with Cl, CO and an adatom, a finer k-mesh than the energies' moved an energy of adsorption by up to 0.04 eV (2.2%), a wider cell (where the site was the same) by 0.02 eV (1.0%), and more held layers by 0.08 eV (4.1%), where the percentages are of those energies' mean size.", "method": "Plane-wave PAW DFT. rev-vdW-DF2 made the structures and vibrations, from starts that learned potentials proposed, and r²SCAN+rVV10, optB88-vdW and RPBE are single points on those structures. optB88-vdW is close kin to rev-vdW-DF2, so their agreement shows little, and RPBE has no dispersion, so it binds large fragments too weakly. A star marks what is adsorbed. Each fragment is alone in its cell on a clean face, where a film that grows is crowded and rough. Energies are electronic, with no zero-point energy unless they say so. The slab is Al32Ir32, with its lowest 32 atoms held, in a cell of 1.02 nm² by 25 Å, with a dipole correction. Its k-mesh is 2×2 shifted for structures and 3×3 for energies, which are extrapolated from a Gaussian smearing of 0.2 eV. Each energy had a search for lower electronic states. rev-vdW-DF2's also tested for a magnet, and the other methods have spin only where it found one. Free molecules and solids were relaxed in rev-vdW-DF2 too, in cells and meshes of their own, and each method has one cutoff for them and the slab. Atoms count as bonded within 1.22 times the sum of their covalent radii plus 0.1 Å, and hollows of different stacking aren't told apart. Wavenumbers are with the slab held still, so by the reduced mass the stretch of a bond to one of its atoms is too low, by up to about half where that atom is much the lighter.", "search": "The learned potential PET-MAD relaxed 112 starts, which were made by docking it at random sites. It then tried 96 changes to the lowest. Another learned potential relaxed 144 more starts. DFT relaxed 5 of the proposed structures.", "known_errors": ["Against 9 binding energies of H, O and small molecules on Ru, Rh and Ir, derived from measurements, the mean absolute error was 0.33 eV (29% of the mean size) in rev-vdW-DF2, 0.49 (43%) in r²SCAN+rVV10, 0.33 (29%) in optB88-vdW and 0.29 (25%) in RPBE. In rev-vdW-DF2, all of them were too strong. RPBE's error is mostly that of NH₃ and two alkanes, which it binds too weakly or not at all. In rev-vdW-DF2, 7 differences between them of over 0.2 eV (0.61 on average) were 25% off, and 100% had the right sign. So rev-vdW-DF2 missed our pass mark (0.2 eV and 25%, with differences under 50% off and 85% right in sign). Trends between faces are barely tested. No measured case had a halogen, a precursor or a large ligand, or was on Mo or a compound.", "A random 75 early fragments were searched again, about three times as hard and from another seed. In rev-vdW-DF2 that found a state over 0.1 eV lower (3% of a mean formation energy) in 6 of them, by at most 0.8 eV. The larger ones among them had had about 50 to 65 starts on PET-MAD, where later ones have 112."], "adsorption_energy_eV": {"reaction": "CH3CHCHCCH(g) → CH3CHCHCCH*", "rev-vdW-DF2": -2.85, "r²SCAN+rVV10": -3.25, "optB88-vdW": -2.61, "RPBE": -1.52, "range": "1.73 eV, 68% of their mean size (0.64 eV without RPBE)", "signs": "agree"}, "formation_energy_eV": {"reaction": "5 CH4(g) → CH3CHCHCCH* + 7 H2(g)", "rev-vdW-DF2": 4.49, "r²SCAN+rVV10": 4.89, "optB88-vdW": 4.63, "RPBE": 6.19, "range": "1.70 eV, 34% of their mean size (0.40 eV without RPBE)", "signs": "agree"}, "desorption": {"about": "Whole, by detailed balance with an ideal gas, assuming that every collision sticks with no barrier, on 15 sites a nm². It may react sooner. The adsorbate's atoms vibrate harmonically on a rigid slab, with imaginary modes and those under 50 cm⁻¹ raised to that, which understates the entropy of what is loosely bound.", "°C": [200, 300, 400], "rev-vdW-DF2_zero_point_change_on_adsorbing_eV": 0.05, "free_energy_of_adsorption_at_10_Pa_eV": {"rev-vdW-DF2": [-1.31, -0.99, -0.68], "r²SCAN+rVV10": [-1.71, -1.39, -1.07], "optB88-vdW": [-1.07, -0.75, -0.44], "RPBE": [0.01, 0.33, 0.65]}, "log10_rate_constant_per_s": {"rev-vdW-DF2": [-10.0, -4.8, -1.1], "r²SCAN+rVV10": [-14.2, -8.3, -4.1], "optB88-vdW": [-7.4, -2.7, 0.7], "RPBE": [4.1, 6.9, 8.8], "range": [18.3, 15.2, 12.9], "range_without_RPBE": [6.8, 5.6, 4.8]}}, "in_rev-vdW-DF2": {"bonded": "C to 2 Al and 1 Ir (×2); C to 1 Ir (×2)", "bonds_to_the_slab_Å": {"C1–Ir(s)": [2.12], "C1–Al(s)": [2.24, 2.42], "C3–Ir(s)": [2.08], "C3–Al(s)": [2.23, 2.38], "C4–Ir(s)": [2.22], "C6–Ir(s)": [2.23]}, "own_bonds_Å": {"C1–C3": 1.38, "C3–C4": 1.43, "C4–C6": 1.51, "C6–C8": 1.52}, "bader_charge_e": -1.03, "bader_charges_e": {"C1": -0.44, "C3": -0.58, "C4": -0.05, "C6": -0.08, "C8": 0.03}, "work_function_eV": {"clean": 5.22, "with_it": 4.48}, "d_band_centre_of_the_bonded_atoms_when_clean_eV": -1.69, "largest_move_of_a_slab_atom_Å": 0.26, "wavenumbers_cm-1": "82 160 234 237 267 298 367 399 420 511 520 620 782 814 888 912 963 1015 1062 1074 1102 1222 1287 1355 1421 1434 1489 2891 2912 2945 2991 3005 3024", "poses_and_their_eV_above_it_on_the_structures_mesh": [["C to 2 Al and 1 Ir (×2); C to 1 Ir (×2)", 0.0], ["C to 2 Al and 1 Ir (×2)", 0.14], ["C to 2 Al and 1 Ir; C to 1 Al and 1 Ir; C to 1 Ir (×2)", 0.38]], "structure_Å": "C1 0.00 0.00 1.39; H2 -0.22 0.44 2.37; C3 1.14 -0.78 1.33; C4 2.40 -1.05 1.95; H5 2.50 -1.88 2.66; C6 3.39 0.08 2.02; H7 2.88 0.99 2.39; C8 4.58 -0.23 2.92; H9 5.14 -1.12 2.59; H10 4.24 -0.41 3.95; H11 5.29 0.61 2.94; Al(s) -0.45 -1.88 -0.07; Al(s) 1.35 0.84 -0.19; Ir(s) -1.27 0.65 -0.18; Ir(s) 2.23 -1.75 -0.15; Ir(s) 3.92 0.58 -0.09"}, "run_times": ["a search for a fragment's poses with the learned potential PET-MAD (75 atoms): 368 s on 16 vCPUs (AMD EPYC).", "relaxations with a learned potential, and not DFT (75 atoms): 14 s on one shared H100.", "rev-vdW-DF2 relaxation of a slab, 6 runs (64 to 75 atoms): 18 to 839 s each on 16 vCPUs (AMD EPYC, Intel Xeon).", "rev-vdW-DF2 single point on a slab, with a search for lower electronic states, 3 runs (64 to 75 atoms): 13 to 160 s each on 16 vCPUs (AMD EPYC).", "r²SCAN+rVV10 single point on a slab, with a search for lower electronic states, 2 runs (64 to 75 atoms): 79 to 217 s each on 16 vCPUs (AMD EPYC, Intel Xeon).", "optB88-vdW single point on a slab, with a search for lower electronic states, 2 runs (64 to 75 atoms): 26 to 30 s each on 16 vCPUs (AMD EPYC).", "RPBE single point on a slab, with a search for lower electronic states, 2 runs (64 to 75 atoms): 19 to 25 s each on 16 vCPUs (AMD EPYC).", "rev-vdW-DF2 force constants of an adsorbate by finite differences in the DFT code, 2 runs (75 atoms): 340 to 1,040 s each on 16 vCPUs (AMD EPYC, Intel Xeon)."]}